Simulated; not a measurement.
{"formula": "NdN", "space_group": "Fm-3m", "property": "orbital make-up of the electronic states", "method": {"name": "r²SCAN, with Löwdin's projections of the states", "program": "our DFT code", "known_error": "In our tests on 61 crystals, our DFT code and VASP agreed within 0.05 eV on a centre and 1 point on a share nine times in ten, but another choice of orbitals often changes a share by 10 to 60% of itself, and typically moves a centre by 0.1 eV, or by 0.3 for an early metal's d and 0.7 for a metal's p."}, "notes": ["Our DFT code projects the states on free atoms' orbitals, made orthogonal by Löwdin's method, and our own script averages over energy, so counts and shares are approximate.", "A shell's centre is the mean energy of the middle 80% of its filled states, over all its element's atoms, and its marks are the means around their 10% and 90% points. Its count includes its share of the bonds, so a formally empty shell has one too.", "What a shell has below the lowest energy that is counted, as in the 2s bands of N, O and F, is left out, so its count can be short.", "Energies are from the valence-band top, and states are counted down to −12 eV. A shell may have gaps between its marks, so its centre is a mean and needn't be a level. Weight in a distant band can pull a mark far out, and the centre too.", "The shares of the highest filled and the lowest empty state are means over any states that are degenerate with them. Those within 0.3 eV can differ, since a flatter band nearby can outweigh that state.", "The rest of the states lies in shells that aren't named, such as most elements' outer s, or in no orbital, as between the atoms. Most metals' empty p shells aren't projected on, so their neighbours' counts and shares take in part of that weight.", "The d shell of Nd is wide enough to take in part of the neighbours' states, so its weight in the filled states can be too high.", "The remaining notes are on the crystal's structure and ground state.", "Nd is calculated as trivalent, with its 4f electrons held in the core, so their moment and levels are left out. Its PAW file is pslibrary's, regenerated with an added f projector that was set by agreement with VASP."], "caution": "The crystal's structure or ground state is in some doubt; see the notes after the results.", "structure": {"cell": {"a": 5.156}, "sites": [["Nd", "4a", 0, 0, 0], ["N", "4b", 0.5, 0.5, 0.5]], "relaxed_in": "r²SCAN", "starting_structure": "a measured one from the Crystallography Open Database"}, "values": {"filled_shells": {"Nd 5d": {"electrons_per_atom": 1.5, "centre_eV": -1.73, "lower_mark_eV": -3.2, "upper_mark_eV": -0.8}, "N 2p": {"electrons_per_atom": 4.1, "centre_eV": -1.5, "lower_mark_eV": -2.6, "upper_mark_eV": -0.6}}, "shares_within_0.3_eV_of_the_valence_band_top_percent": {"N 2p": 89, "Nd 5d": 6, "the rest": 4}, "shares_within_0.3_eV_of_the_conduction_band_bottom_percent": {"Nd 5d": 84, "N 2p": 15, "the rest": 1}, "shares_of_the_highest_filled_state_percent": {"N 2p": 97, "the rest": 3}, "shares_of_the_lowest_empty_state_percent": {"Nd 5d": 100}}, "ground_state": {"method": "r²SCAN", "program": "our DFT code", "energy_above_hull_meV_per_atom": 0, "magnetic_order_without_4f_moments": "none"}, "notes_on_the_results": {"notes": ["The remaining notes are on the crystal's structure and ground state.", "In r²SCAN, a gap as narrow as this crystal's is often half the real one, or less."]}, "run_times": {"this_property": ["Our DFT code, r²SCAN single point with density of states (2 atoms, 10×10×10 k-mesh, 19×19×19 k-mesh for the density of states): 2 s on 4 vCPUs (AMD EPYC)."]}}